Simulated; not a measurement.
{"series": "Responses to fields and strains: Fluorite oxides with 2 Sr on cation sites and 2 anion vacancies, in a cell of 32 formula units, as a (111) film at 0% strain", "what_changes": "the host", "about": "These values are gathered from the members' own records, and the series may have further members that aren't given here. A pair of members is compared in the methods that have both. The methods disagree on it if two put it in opposite orders, each by more than any stated margin, and it's otherwise too close to tell if one is within that margin. Signs are counted likewise. A percentage is null where the mean size is within the margin. Agreement between methods doesn't show that they're right.", "quantities": [{"quantity": "the polar phase's static permittivity normal to the film", "methods_and_checks": ["DFT, for one domain at 0 K, from structures that the learned potential PET-MAD proposed. Each functional has its own relaxations. Against measurements, the static permittivity of stress-free cells in r²SCAN+rVV10 had errors of −31 to +145% (8 values) in HfO2 and its alloys and −11 to +27% (6 values) in ZrO2 and its alloys."], "members": [{"member": "Hf0.5Zr0.5O2", "r²SCAN+rVV10": 23.9, "r²SCAN": 25.0, "PBEsol": 25.4, "LDA": 23.8}, {"member": "HfO2", "r²SCAN+rVV10": 22.0, "r²SCAN": 22.9, "PBEsol": 23.4, "LDA": 22.0}, {"member": "ZrO2", "r²SCAN+rVV10": 26.7, "r²SCAN": 28.0, "PBEsol": 28.2, "LDA": 26.4}], "agreement": {"margin": 0.3, "all methods": {"on_each_member's_sign": {"agree": 3, "disagree": 0}, "on_each_pair's_order": {"agree": 3, "disagree": 0}}, "r²SCAN against r²SCAN+rVV10": {"on_each_member's_sign": {"agree": 3, "disagree": 0}, "on_each_pair's_order": {"agree": 3, "disagree": 0}, "mean_difference": 1.1, "mean_absolute_difference_as_percent_of_the_mean_size": 4.5, "mean_absolute_difference_in_changes_between_members_as_percent_of_their_mean_size": 8.5}, "PBEsol against r²SCAN+rVV10": {"on_each_member's_sign": {"agree": 3, "disagree": 0}, "on_each_pair's_order": {"agree": 3, "disagree": 0}, "mean_difference": 1.47, "mean_absolute_difference_as_percent_of_the_mean_size": 6.1, "mean_absolute_difference_in_changes_between_members_as_percent_of_their_mean_size": 2.1}, "LDA against r²SCAN+rVV10": {"on_each_member's_sign": {"agree": 3, "disagree": 0}, "on_each_pair's_order": {"agree": 3, "disagree": 0}, "mean_difference": -0.133, "mean_absolute_difference_as_percent_of_the_mean_size": 0.6, "mean_absolute_difference_in_changes_between_members_as_percent_of_their_mean_size": 6.4}}}, {"quantity": "the polar phase's e33, in C/m²", "methods_and_checks": ["DFT, for one domain at 0 K, from structures that the learned potential PET-MAD proposed. Each functional has its own relaxations. Signs are for an axis along the polarisation, as counted from the fluorite structure. This quantity wasn't checked against measurements in HfO2 or ZrO2."], "members": [{"member": "Hf0.5Zr0.5O2", "r²SCAN": -1.27, "PBEsol": -1.34}, {"member": "HfO2", "r²SCAN": -1.24, "PBEsol": -1.29}, {"member": "ZrO2", "r²SCAN": -1.36, "PBEsol": -1.44, "LDA": -1.72}]}, {"quantity": "the polar phase's d33 with its plane clamped, in pm/V", "methods_and_checks": ["DFT, for one domain at 0 K, from structures that the learned potential PET-MAD proposed. Each functional has its own relaxations. Signs are for an axis along the polarisation, as counted from the fluorite structure. This quantity wasn't checked against measurements in HfO2 or ZrO2."], "members": [{"member": "Hf0.5Zr0.5O2", "r²SCAN": -4.15, "PBEsol": -3.42, "LDA": -2.78}, {"member": "HfO2", "r²SCAN": -3.72, "PBEsol": -3.1, "LDA": -2.52}, {"member": "ZrO2", "r²SCAN": -4.49, "PBEsol": -3.59, "LDA": -2.8}]}, {"quantity": "the tetragonal phase's static permittivity normal to the film, with its fourfold axis at about 55° to the film's normal", "methods_and_checks": ["DFT, for one domain at 0 K, from structures that the learned potential PET-MAD proposed. Each functional has its own relaxations. Against measurements, the static permittivity of stress-free cells in r²SCAN+rVV10 had errors of −31 to +145% (8 values) in HfO2 and its alloys and −11 to +27% (6 values) in ZrO2 and its alloys."], "members": [{"member": "Hf0.5Zr0.5O2", "note": "In every method the tetragonal cell has distorted with the cell's own period, and only 40 to 44% of the Hf and Zr that could have eight bonds keep them. That can halve its permittivity.", "r²SCAN+rVV10": 33.4, "r²SCAN": 38.9, "PBEsol": 37.6, "LDA": 34.9}, {"member": "HfO2", "note": "In every method the tetragonal cell has distorted with the cell's own period, and only 31 to 36% of the Hf and Zr that could have eight bonds keep them. That can halve its permittivity. The tetragonal phase's ions don't respond linearly to fields of ±1 MV/cm in r²SCAN+rVV10, so its linear values may hold only for much smaller ones.", "r²SCAN+rVV10": 34.3, "LDA": 30.2}, {"member": "ZrO2", "r²SCAN+rVV10": 35.3, "r²SCAN": 39.5, "PBEsol": 36.1, "LDA": 31.9}], "agreement": {"margin": 0.3, "all methods": {"on_each_member's_sign": {"agree": 3, "disagree": 0}, "on_each_pair's_order": {"agree": 1, "disagree": 2}}, "LDA against r²SCAN+rVV10": {"on_each_member's_sign": {"agree": 3, "disagree": 0}, "on_each_pair's_order": {"agree": 1, "disagree": 2}, "mean_difference": -2.0, "mean_absolute_difference_as_percent_of_the_mean_size": 8.7, "mean_absolute_difference_in_changes_between_members_as_percent_of_their_mean_size": 294.7}, "r²SCAN against r²SCAN+rVV10": {"on_each_member's_sign": {"agree": 2, "disagree": 0}, "on_each_pair's_order": {"agree": 1, "disagree": 0}, "mean_difference": 4.85, "mean_absolute_difference_as_percent_of_the_mean_size": 14.1, "mean_absolute_difference_in_changes_between_members_as_percent_of_their_mean_size": 68.4}, "PBEsol against r²SCAN+rVV10": {"on_each_member's_sign": {"agree": 2, "disagree": 0}, "on_each_pair's_order": {"agree": 0, "disagree": 1}, "mean_difference": 2.5, "mean_absolute_difference_as_percent_of_the_mean_size": 7.3, "mean_absolute_difference_in_changes_between_members_as_percent_of_their_mean_size": 178.9}}}, {"quantity": "the monoclinic phase's static permittivity normal to the film, with its long axis (when stress-free) at about 55° to the film's normal, its twofold axis at about 55° to the film's normal and the normal within its acute angle"}]}